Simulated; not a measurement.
{"formula": "Pd2ZrGa", "space_group": "Fm-3m", "property": "relaxed structure and ground state", "method": {"name": "vdW-DF2", "program": "VASP 6.6.1", "in_general": "The crystal is relaxed with density functional theory in VASP, a plane-wave PAW code, using vdW-DF2, a nonlocal van der Waals functional, with spin. DFT starts from a learned potential's guess (PET-MAD or PET-OMat) where that lies near the starting structure, and from the starting structure too where the guess goes far. A few collinear magnetic orders are tried wherever a moment survives, and the relaxation keeps the starting symmetry unless such an order lowers it. All this is at 0 K, for perfectly ordered crystals, without zero-point energy, spin–orbit coupling or a Hubbard U. VASP gives the energies, forces and stresses, and our own optimiser moves the atoms and the cell, with the stress corrected for the finite cutoff."}, "structure": {"cell": {"a": 6.642}, "sites": [["Pd", "8c", 0.25, 0.25, 0.25], ["Zr", "4a", 0, 0, 0], ["Ga", "4b", 0.5, 0.5, 0.5]], "relaxed_in": "vdW-DF2", "starting_structure": "a calculated one from the Materials Cloud three-dimensional crystals database, as copied in the data set Massive Atomic Diversity", "before_relaxation": {"space_group": "Fm-3m", "cell": {"a": 6.366}, "sites": [["Pd", "8c", 0.25, 0.25, 0.25], ["Zr", "4a", 0, 0, 0], ["Ga", "4b", 0.5, 0.5, 0.5]]}}, "values": {"volume_Å3_per_atom": 18.31, "density_g_per_cm3": 8.47, "formation_energy_eV_per_atom": -0.605, "band_gap_eV": 0.0, "magnetic_order": "none"}, "notes_on_the_results": {"notes": ["Relaxed Pd₂ZrGa: space group Fm-3m, 4 atoms in the primitive cell, 18.31 Å³ per atom, 8.47 g/cm³", "Neighbours: Pd has 4 Ga at 2.88 Å, 4 Zr at 2.88 Å and 6 Pd at 3.32 Å. Zr has 8 Pd at 2.88 Å and 6 Ga at 3.32 Å. Ga has 8 Pd at 2.88 Å and 6 Zr at 3.32 Å.", "Formation energy: −0.605 eV per atom, from fcc Pd (space group Fm-3m, ferromagnetic in vdW-DF2, unlike the real metal), hcp Zr (space group P6_3/mmc) and α-Ga (space group Cmce).", "Magnetism: no moments. No lower state came from starting with parallel or opposed spins.", "Band gap (vdW-DF2): none, so it is a metal. The density of states at the Fermi level, averaged over about 0.1 eV, is 0.77 per eV per atom."]}, "run_times": {"this_calculation": ["VASP, vdW-DF2 single point, 10 runs (light settings): from 23 s (4 atoms, 432 k-points) to 3.2 min (8 atoms, 256 k-points, spin-polarised) on 16 vCPUs, summing to 12 min.", "The learned potential PET-OMat, finite-difference Hessian to precondition DFT's relaxation, 2 runs (4 atoms): 10 to 12 s each on 4 vCPUs (Intel Xeon).", "VASP, vdW-DF2 relaxation, 2 runs (4 atoms): 57 s (7×7×7 k-mesh, 2 steps) and 2.3 min (12×12×12 k-mesh, 3 steps) on 16 vCPUs (AMD EPYC).", "VASP, vdW-DF2 single point with band energies (4 atoms, 9×9×9 k-mesh, bands at 68 k-points): 48 s on 16 vCPUs (AMD EPYC).", "Together these used 4.3 vCPU-hours."]}}